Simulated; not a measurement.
{"formula": "Sc2S3", "space_group": "P-1", "property": "Seebeck coefficient against doping and temperature", "of": {"carriers": "electrons"}, "method": {"name": "Boltzmann equation at a constant relaxation time, on r²SCAN's bands with spin–orbit coupling", "program": "The DFT code and BoltzTraP2 26.3.1", "known_error": "In our only tests with gaps over 1 eV in r²SCAN, on three oxides and TiCoSb, whose gaps reach 2.2 eV, it fell short of all 14 measured coefficients, typically by a third. Our checks add no k-points between the lines that a note describes, so a value can occasionally be off by several times what they show, above all where many bands cross near an edge, as in a supercell."}, "notes": ["Each mass is that of one parabolic band with as many electrons and the same conductivity or Seebeck coefficient.", "While one sign of carrier conducts, the coefficient depends on how the relaxation time changes with energy, and not on its length. The second set of values has scattering in proportion to the density of states, which in doped crystals missed measurements by more, nearly always falling short, and sometimes had the wrong sign.", "The highest power factor is sought among the dopings of 10¹⁷ to 10²¹ per cm³ that give the coefficient the carriers' own sign, and leave the Fermi level within 0.5 eV of the gap.", "Doping only moves the Fermi level in the static crystal's bands, which is crude at 10²¹ per cm³. Phonon drag and polarons are left out, and whether the crystal can be so doped or so heated isn't calculated.", "The remaining notes are on the crystal's structure and ground state.", "The gap in r²SCAN is typically 20 to 30% too narrow, by our tests."], "caution": "Some of these results are doubtful; see the notes after them.", "structure": {"cell": {"a": 6.41, "b": 6.409, "c": 12.266, "alpha": 79.98, "beta": 85.02, "gamma": 60.04}, "sites": [["Sc", "1a", 0, 0, 0], ["Sc", "1g", 0, 0.5, 0.5], ["Sc", "2i", 0.3324, 0.3327, 0], ["Sc", "2i", 0.3329, 0.8409, 0.4778], ["Sc", "2i", 0.3349, 0.7474, 0.7531], ["S", "2i", 0.0086, 0.7069, 0.8806], ["S", "2i", 0.0258, 0.1134, 0.6186], ["S", "2i", 0.3214, 0.4858, 0.6185], ["S", "2i", 0.3335, 0.0309, 0.8806], ["S", "2i", 0.343, 0.6171, 0.1213], ["S", "2i", 0.3467, 0.218, 0.3815]], "relaxed_in": "r²SCAN", "starting_structure": "a guess, made by putting other elements into another crystal's structure, and relaxing or resizing it with learned potentials"}, "values": {"net_doping_per_cm3": [1e+18, 1e+19, 1e+20, 1e+21], "seebeck_coefficient_microvolt_per_K": {"300 K": [-645, -446, -249, -62], "600 K": [-703, -504, -306, -113], "900 K": [-738, -540, -342, -148]}, "seebeck_coefficient_with_scattering_by_density_of_states_microvolt_per_K": {"300 K": [-626, -428, -234, -55], "600 K": [-689, -490, -292, -99], "900 K": [-719, -522, -324, -126]}, "seebeck_coefficient_by_axis_microvolt_per_K": {"best conducting": {"300 K": [-634, -436, -240, -58], "600 K": [-696, -497, -299, -107], "900 K": [-731, -534, -335, -142]}, "second": {"300 K": [-659, -460, -260, -65], "600 K": [-710, -512, -313, -117], "900 K": [-743, -545, -347, -151]}, "third": {"300 K": [-653, -455, -262, -86], "600 K": [-755, -556, -360, -184], "900 K": [-817, -625, -428, -238]}}, "conductivity_over_relaxation_time_1e18_per_ohm_m_s": {"300 K": [0.026, 0.26, 2.6, 23], "600 K": [0.023, 0.23, 2.3, 21], "900 K": [0.021, 0.21, 2.1, 19]}, "conductivity_over_relaxation_time_by_axis_1e18_per_ohm_m_s": {"best conducting": {"300 K": [0.045, 0.45, 4.4, 36], "600 K": [0.038, 0.38, 3.7, 32], "900 K": [0.033, 0.33, 3.3, 29]}, "second": {"300 K": [0.033, 0.33, 3.3, 32], "600 K": [0.032, 0.32, 3.2, 29], "900 K": [0.029, 0.29, 2.9, 27]}, "third": {"300 K": [0.00056, 0.0056, 0.056, 0.6], "600 K": [0.00063, 0.0063, 0.064, 0.73], "900 K": [0.00079, 0.0079, 0.08, 0.93]}}, "undoped_seebeck_coefficient_microvolt_per_K": {"900 K": 84}, "undoped_seebeck_coefficient_with_scattering_by_density_of_states_microvolt_per_K": {"900 K": 501}, "undoped_seebeck_coefficient_by_axis_microvolt_per_K": {"best conducting": {"900 K": 0}, "second": {"900 K": 66}, "third": {"900 K": 866}}, "undoped_conductivity_over_relaxation_time_1e18_per_ohm_m_s": {"900 K": 0.00074}, "undoped_conductivity_over_relaxation_time_by_axis_1e18_per_ohm_m_s": {"best conducting": {"900 K": 0.0011}, "second": {"900 K": 0.001}, "third": {"900 K": 0.00014}}, "undoped_carriers_of_each_sign_per_cm3": {"900 K": 1.6e+16}, "fermi_level_above_the_conduction_band_bottom_eV": {"300 K": [-0.14, -0.07, -0.01, 0.1], "600 K": [-0.32, -0.2, -0.07, 0.09], "900 K": [-0.51, -0.33, -0.15, 0.07]}, "conductivity_mass_in_electron_masses": {"300 K": [1.1, 1.1, 1.1, 1.2], "600 K": [1.2, 1.2, 1.2, 1.4], "900 K": [1.3, 1.3, 1.4, 1.5]}, "seebeck_mass_in_electron_masses": {"300 K": [3.2, 3.2, 3.1, 2.1], "600 K": [2.5, 2.5, 2.5, 2.1], "900 K": [2.2, 2.2, 2.2, 2.0]}, "highest_power_factor_over_relaxation_time_1e10_W_per_m_K2_s": {"300 K": 19, "600 K": 32, "900 K": 43}, "doping_at_that_power_factor_per_cm3": {"300 K": 3e+20, "600 K": 4e+20, "900 K": 7e+20}, "seebeck_coefficient_at_that_power_factor_microvolt_per_K": {"300 K": -171, "600 K": -178, "900 K": -179}, "gap_of_these_bands_eV": 1.56}, "ground_state": {"method": "r²SCAN", "program": "dft", "energy_above_hull_meV_per_atom": 12, "magnetic_order": "none"}, "notes_on_the_results": {"notes": ["The bands have a gap of 1.56 eV, against a gap of 1.59 eV without spin–orbit coupling.", "The sums count the calculated bands' states within 1.2 eV of the band edges, with BoltzTraP2's limit on the Fermi function's argument (fd._FD_XMAX) set to 60. For the second set, our script finds the mean squared velocity at each energy in bins of 0.005 meV, on up to eight randomly shifted k-meshes.", "BoltzTraP2 interpolated the bands from 1,228 k-points that symmetry leaves distinct, and misses further points near the edges by about 2 meV. The crystal's lattice planes lie up to 12.1 Å apart, so each k-point near a band edge was put on a line of 12 across the zone, at right angles to those planes. As a check, the sums were repeated with lines of half as many, and with a Fourier series that is smoother from one line to the next, each time with other random shifts. That changes the given tables of Seebeck coefficients and conductivities by 3% or less, with a coefficient's size taken as at least 86 μV/K and at most 500.", "The undoped values hang on the gap, and the coefficient above all on the assumption that electrons and holes have the same relaxation time. At 900 K they hold only for a perfect crystal, since a real one's defects can outnumber so few carriers. At 300 and 600 K so few carriers cross the gap that they aren't given.", "The values without an axis are for grains of all orientations side by side. In so low a symmetry the axes are the conductivity's principal ones, which are found anew at each doping and temperature. It can conduct under 5% as well along the third as it does at best, so the coefficient there is of little use.", "The remaining notes are on the crystal's structure and ground state.", "The crystal lies 12 meV per atom above another structure of this formula, one from the Materials Project in space group Fddd."]}, "run_times": {"this_property": ["r²SCAN+SOC single point with band energies, 5 runs (20 atoms, 24 k-points): from 57 s (bands at 135 k-points) to 2.3 min (bands at 150 k-points) on 16 vCPUs (Intel Xeon), summing to 8.2 min.", "r²SCAN+SOC single point with band energies, 3 runs (20 atoms, 24 k-points): from 2.2 min (bands at 216 k-points) to 2.6 min (bands at 217 k-points) on 16 vCPUs (Intel Xeon), summing to 7.4 min.", "BoltzTraP2, band interpolation and Boltzmann transport, 3 runs (20 atoms, 15 bands): from 28 s (928 irreducible k-points) to 30 s (1,228 irreducible k-points) on 4 vCPUs (AMD EPYC), summing to 86 s.", "Together these used 4.3 vCPU-hours."]}}